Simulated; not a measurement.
{"formula": "RbCuF3", "space_group": "I4/mcm", "property": "dielectric response", "method": {"name": "r²SCAN finite displacements for the vibrations and the Born charges, by forces and Berry phases, and HSE06 perturbation theory for the electronic permittivity, at 0 K, in its magnetic order", "program": "dft", "known_error": "In our tests of this method on magnetic insulators in which HSE06 gave a value, most of them with a U, the electronic permittivity was typically 5% from the measured one (12 crystals, whose mean errors reached 10%), and the static one typically 7% (15, many measured at room temperature, whose mean errors reached 21%)."}, "notes": ["Perturbation theory here doesn't take r²SCAN with spin, so the electronic permittivity is HSE06's, on the same structure.", "The indices and the reflectance, at normal incidence, hold well below the gap and above the vibrations, and the polarisability is by Clausius and Mossotti's relation. A single permittivity is a mean over directions, and the single index and the reflectance follow from the mean electronic permittivity. The principal indices are listed lowest first, and the birefringence is their spread.", "Tensors have x along a and y in the plane of a and b, and a Born tensor is that of the atom at its site's listed position, with a row for each direction of the field. An element's sites are numbered in the structure's order.", "The listed frequencies are harmonic, at Γ and transverse, with each degenerate set given once. Stability away from Γ wasn't calculated.", "The remaining notes are on the crystal's structure and ground state.", "r²SCAN can choose the wrong magnetic order, or give one to a crystal that really has none."], "caution": "The crystal's structure or ground state is in some doubt; see the notes after the results.", "structure": {"cell": {"a": 6.012, "c": 7.861}, "sites": [["Rb", "4a", 0, 0, 0.25], ["Cu", "4d", 0, 0.5, 0], ["F", "4b", 0, 0.5, 0.25], ["F", "8h", 0.2206, 0.7206, 0]], "relaxed_in": "r²SCAN", "starting_structure": "a calculated one from the Materials Project"}, "values": {"static_permittivity": 6.05, "electronic_permittivity": 2.41, "ionic_permittivity": 3.64, "refractive_index": 1.55, "principal_refractive_indices": [1.54, 1.54, 1.576], "birefringence": 0.036, "reflectance_below_the_gap": 0.047, "electronic_polarisability_Å3_per_formula_unit": 5.42, "static_permittivity_tensor": [[6.25, 0, 0], [0, 6.25, 0], [0, 0, 5.63]], "electronic_permittivity_tensor": [[2.37, 0, 0], [0, 2.37, 0], [0, 0, 2.48]], "born_charges_e": [{"site": "Rb", "mean": 1.26, "tensor": [[1.27, 0, 0], [0, 1.27, 0], [0, 0, 1.25]]}, {"site": "Cu", "mean": 2.12, "tensor": [[2.0, 0.36, 0], [0.36, 2.0, 0], [0, 0, 2.37]]}, {"site": "F1", "mean": -1.11, "tensor": [[-0.72, 0, 0], [0, -0.72, 0], [0, 0, -1.9]]}, {"site": "F2", "mean": -1.14, "tensor": [[-1.28, -0.38, 0], [-0.38, -1.28, 0], [0, 0, -0.86]]}], "infrared_active_frequencies_cm-1": [114, 116, 140, 200, 241, 247, 453, 488], "permittivity_that_each_adds": [1.05, 0.29, 0.38, 0.34, 0.51, 0.51, 0.25, 0.31], "other_optical_frequencies_cm-1": [92, 104, 115, 134, 200, 211, 252, 286, 286, 363, 482], "highest_polar_longitudinal_frequency_cm-1": 542}, "ground_state": {"method": "r²SCAN", "program": "dft", "energy_above_hull_meV_per_atom": 0, "magnetic_order": "antiferromagnetic"}, "notes_on_the_results": {"notes": ["Of the 3.64 that the ions add to the mean permittivity, 1.05 comes from the vibration at 114 cm⁻¹ (kinetic energy 55% Rb, 23% Cu and 22% F), 0.51 from that at 247 cm⁻¹ (74% F and 25% Cu) and 0.51 from that at 241 cm⁻¹ (77% F and 23% Cu). The polar vibrations' mean frequency, weighted by what each adds and taken over inverse squares, is 156 cm⁻¹.", "The lowest optical vibration's kinetic energy is 78% Rb and 22% F, and the highest one's 64% F and 36% Cu.", "The structure's symmetry forbids piezoelectricity.", "For comparison, the crystal was relaxed again and calculated wholly in PBEsol, with a U of 7 eV on Cu. Its volume there is 0.3% smaller. Its gap on the k-mesh is then 2.85 eV. That gives a mean electronic permittivity of 2.73 and a static one of 7.52, with the lowest vibration at 84 cm⁻¹. That relaxation, and any run in PBEsol with phonons or Berry phases, count in this record's times, but not in its values.", "The remaining notes are on the crystal's structure and ground state.", "Without a U, the gap in r²SCAN of a compound with moments on an open d shell can be several times too narrow."]}, "run_times": {"this_property": ["r²SCAN finite-difference Γ-point phonons with their ground state (20 atoms, 64 k-points, spin-polarised): 72 s on 16 vCPUs (AMD EPYC).", "r²SCAN single point with Berry-phase polarisation (20 atoms, 100 k-points, spin-polarised): 19 s on 4 vCPUs (AMD EPYC).", "r²SCAN single point with Berry-phase polarisation, 9 runs (20 atoms, 100 k-points, spin-polarised): 14 to 20 s each on 16 vCPUs, summing to 2.5 min.", "HSE06 single point (20 atoms, 3×3×3 k-mesh, spin-polarised): 16 s on 16 vCPUs (AMD EPYC).", "HSE06 DFPT permittivity and Born charges with their ground state (20 atoms, 3×3×3 k-mesh, further k-points of its own for the field's response, spin-polarised): 2.6 min on 32 vCPUs (AMD EPYC).", "PBEsol+U single point, 5 runs (20 atoms, spin-polarised): from 10 s (36 k-points) to 25 s (150 k-points) on 4 vCPUs (AMD EPYC), summing to 65 s.", "PBEsol+U search for the lowest filling of the orbitals, 2 runs (20 atoms, 8 k-points, spin-polarised, light settings): 8 to 20 s each on 4 vCPUs (AMD EPYC).", "PBEsol+U relaxation (20 atoms, 36 k-points, spin-polarised, 5 steps): 17 s on 4 vCPUs (AMD EPYC).", "PBEsol+U single point with band energies, 2 runs (20 atoms, 150 k-points, spin-polarised): 14 s (bands at 44 k-points) and 15 s (bands at 22 k-points) on 16 vCPUs (AMD EPYC).", "PBEsol+U single point with band energies (20 atoms, 150 k-points, bands at 9 k-points, spin-polarised): 21 s on 4 vCPUs (AMD EPYC).", "PBEsol+U DFPT Γ-point phonons, permittivity and Born charges with their ground state (20 atoms, 64 k-points, further k-points of its own for the field's response, spin-polarised): 2.1 min on 16 vCPUs (AMD EPYC).", "Together these used 3.3 vCPU-hours."]}}